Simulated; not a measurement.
{"series": "SiH3CH3* → SiH2CH3* + H* on CoSi(100)", "what_changes": "the layer that covers the face", "about": "These values are gathered from the members' own records, and the series may have further members that aren't given here. A pair of members is compared in the methods that have both. The methods disagree on it if two put it in opposite orders, each by more than any stated margin, and it's otherwise too close to tell if one is within that margin. Signs are counted likewise. A percentage is null where the mean size is within the margin. Agreement between methods doesn't show that they're right.", "quantities": [{"quantity": "the top above the free molecule, in eV", "methods_and_checks": ["Plane-wave PAW DFT. rev-vdW-DF2 made the structures and vibrations, from starts that learned potentials proposed, and r²SCAN+rVV10, optB88-vdW and RPBE are single points on those structures. optB88-vdW is close kin to rev-vdW-DF2, so their agreement shows little. RPBE has no dispersion, so it binds large fragments too weakly, to the slab and to each other. A star marks what is adsorbed. Energies are electronic, with no zero-point energy unless they say so. PET-MAD ran with D3 dispersion. A covered cell keeps its whole layer, and no barrier to getting through that is counted. Against 15 barriers of small molecules on Ru, Rh, Ir and NiAl, derived from measurements (three are those of functionals that match molecular beams, one of them RPBE), the mean absolute error was 0.41 eV (46% of the mean size) in rev-vdW-DF2, 0.50 (55%) in r²SCAN+rVV10, 0.35 (39%) in optB88-vdW and 0.16 (18%) in RPBE. On average rev-vdW-DF2 put the 7 from the gas 0.56 eV (77%) too low, the 5 splittings on the surface 0.29 eV (31%) too low and the 3 recombinations 0.28 eV (22%) too high. In rev-vdW-DF2, 29 differences between them of over 0.2 eV (0.87 on average) were 58% off, and 86% had the right sign. So rev-vdW-DF2 missed our pass mark (0.2 eV and 25%, with differences under 50% off and 85% right in sign). RPBE met it. Trends between faces are barely tested. No measured case had a halogen, a precursor or a large ligand, or was on Mo or a silicide. That check is of clean faces. Among spectators only two values were checked, water's binding among O on Ru and CO's barrier to burning among O on Rh (with 0.44 of a layer, against the measured 0.5), and the mean absolute error was 0.18 eV (20% of the mean size) in rev-vdW-DF2, 0.33 (37%) in r²SCAN+rVV10, 0.18 (21%) in optB88-vdW and 0.27 (30%) in RPBE. These are too few for a pass."], "members": [{"member": "none", "rev-vdW-DF2": -1.01, "r²SCAN+rVV10": -1.25, "optB88-vdW": -0.88, "RPBE": -0.3}, {"member": "iPr-dad*, 1 in the cell, or 0.6 a nm² (iPr-dad is 1,4-diisopropyl-1,4-diazabutadiene, C8H16N2)", "note": "Its own record lists doubts.", "rev-vdW-DF2": -1.02, "r²SCAN+rVV10": -1.19, "optB88-vdW": -0.95, "RPBE": -0.15}, {"member": "iPr-amd*, 2 in the cell, or 1.3 a nm² (iPr-amd is N,N'-diisopropylacetamidinate, C8H17N2)", "note": "Its own record lists doubts.", "rev-vdW-DF2": -0.94, "r²SCAN+rVV10": -1.18, "optB88-vdW": -0.85, "RPBE": 0.17}, {"member": "(Cp)*, 3 in the cell, or 1.9 a nm² (Cp is cyclopentadienyl, C5H5)", "note": "Its own record lists doubts.", "rev-vdW-DF2": -1.07, "r²SCAN+rVV10": -1.28, "optB88-vdW": -0.96, "RPBE": -0.27}, {"member": "(EtCp)*, 3 in the cell, or 1.9 a nm² (EtCp is ethylcyclopentadienyl, C7H9)", "note": "Its own record lists doubts.", "rev-vdW-DF2": -1.01, "r²SCAN+rVV10": -1.2, "optB88-vdW": -0.95, "RPBE": -0.07}, {"member": "acac*, 4 in the cell, or 2.6 a nm² (acac is acetylacetonate, C5H7O2)", "note": "Its own record lists doubts.", "rev-vdW-DF2": -0.26, "r²SCAN+rVV10": -0.34, "optB88-vdW": -0.33, "RPBE": 0.37}, {"member": "Me-amd*, 5 in the cell, or 3.2 a nm² (Me-amd is N,N'-dimethylacetamidinate, C4H9N2)", "note": "Its own record lists doubts. ", "r²SCAN+rVV10": -0.1, "optB88-vdW": 0.2, "RPBE": 1.6}, {"member": "CH2CHCH2*, 4 in the cell, or 3.4 a nm²", "note": "Its own record lists doubts. ", "rev-vdW-DF2": -0.35, "r²SCAN+rVV10": -0.58, "optB88-vdW": -0.24, "RPBE": 0.8}, {"member": "CO*, 4 in the cell, or 3.4 a nm²", "rev-vdW-DF2": -1.2, "r²SCAN+rVV10": -1.44, "optB88-vdW": -1.09, "RPBE": -0.34}, {"member": "PF3*, 5 in the cell, or 4.3 a nm²", "note": "Its own record lists doubts.", "rev-vdW-DF2": -0.92, "r²SCAN+rVV10": -1.14, "optB88-vdW": -0.89, "RPBE": 0.26}, {"member": "CH3*, 8 in the cell, or 6.8 a nm²", "note": "Its own record lists doubts. ", "rev-vdW-DF2": -0.26, "r²SCAN+rVV10": -0.33, "optB88-vdW": -0.23, "RPBE": 0.89}, {"member": "Cl*, 10 in the cell, or 8.5 a nm²", "note": "Its own record lists doubts.", "rev-vdW-DF2": 0.68, "r²SCAN+rVV10": 0.61, "optB88-vdW": 0.83, "RPBE": 2.02}, {"member": "Si*, 16 in the cell, or 13.7 a nm²", "note": "Its own record lists doubts.", "rev-vdW-DF2": 0.27, "r²SCAN+rVV10": 0.27, "optB88-vdW": 0.3, "RPBE": 0.94}, {"member": "Co*, 24 in the cell, or 20.5 a nm²", "note": "On the lowest proposed path DFT couldn't converge this step's saddle, so the barrier is only an estimate, which may be too high or too low. Its own record lists doubts.", "optB88-vdW": -1.88, "RPBE": -0.98}]}]}